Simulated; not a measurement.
{"series": "H replaced by F (1 for each (1×1) cell), on H-ended (100) faces of the class: group IV", "what_changes": "the material, and with it the slab's cell and thickness", "about": "These values are gathered from the members' own records, and the series may have further members that aren't given here. A pair of members is compared in the methods that have both. The methods disagree on it if two put it in opposite orders, each by more than any stated margin, and it's otherwise too close to tell if one is within that margin. Signs are counted likewise. A percentage is null where the mean size is within the margin. Agreement between methods doesn't show that they're right.", "quantities": [{"quantity": "the mean energy of H(surface) + HF(g) → F(surface) + H₂(g), in eV", "methods_and_checks": ["r²SCAN+rVV10, on the lowest structures that a search on learned potentials and DFT's relaxations found. A mean or a change counts from the starting surface. RPBE, rev-vdW-DF2 and HSE06 are single points on the r²SCAN+rVV10 structures and lattice, and of those only rev-vdW-DF2 has dispersion. The cell keeps the untreated lattice, so a modified layer can be strained. Energies have no zero-point, thermal or spin–orbit terms, and none is a barrier. Against measurements, r²SCAN+rVV10 overbound atoms on metals by a mean 12% of their bonds (28% for halogens), where RPBE erred by 5%, and its shifts of levels were off by 38%. Both missed our marks. No binding energy was checked on a semiconductor."], "members": [{"member": "Ge(100)-(2×1), with one H on each dimer atom, at 6.3 per nm²", "note": "The added atoms lie on the surface, and break none of its back bonds.", "r²SCAN+rVV10": -0.28, "RPBE": -0.2, "rev-vdW-DF2": -0.28, "HSE06": -0.08}, {"member": "Si(100)-(2×1), with one H on each dimer atom, at 6.8 per nm²", "note": "The added atoms lie on the surface, and break none of its back bonds.", "r²SCAN+rVV10": -0.98, "RPBE": -0.8, "rev-vdW-DF2": -0.94, "HSE06": -0.79}, {"member": "Si₀.₅Ge₀.₅(100)-(2×1), with one H on each dimer atom, at 6.5 per nm²", "note": "Back bonds broken in the cell, besides those of the atoms that were exchanged: 12. Added atoms that lie beneath a neighbour: 0. Atoms other than H, N, O, S and halogens that lie over 1.2 Å from the starting places that they best match: 2 Ge (up to 5.2 Å) and 3 Si (up to 4.8 Å; 1 lifted by over 1.5 Å, and at most 2.1). New bonds among the surface's own atoms: 4 Ge–Ge, 3 Si–Si and 3 Ge–Si.", "r²SCAN+rVV10": -0.91, "RPBE": -0.81, "rev-vdW-DF2": -0.94, "HSE06": -0.7}, {"member": "diamond(100)-(2×1), with one H on each dimer atom, at 15.8 per nm²", "note": "The added atoms lie on the surface, and break none of its back bonds.", "r²SCAN+rVV10": 1.0, "RPBE": 1.24, "rev-vdW-DF2": 1.01, "HSE06": 1.23}], "agreement": {"margin": 0.03, "all methods": {"on_each_member's_sign": {"agree": 4, "disagree": 0}, "on_each_pair's_order": {"agree": 5, "disagree": 0, "too_close_to_tell": 1}}, "RPBE against r²SCAN+rVV10": {"on_each_member's_sign": {"agree": 4, "disagree": 0}, "on_each_pair's_order": {"agree": 5, "disagree": 0, "too_close_to_tell": 1}, "mean_difference": 0.15, "mean_absolute_difference_as_percent_of_the_mean_size": 18.9, "mean_absolute_difference_in_changes_between_members_as_percent_of_their_mean_size": 8.5}, "rev-vdW-DF2 against r²SCAN+rVV10": {"on_each_member's_sign": {"agree": 4, "disagree": 0}, "on_each_pair's_order": {"agree": 5, "disagree": 0, "too_close_to_tell": 1}, "mean_difference": 0.005, "mean_absolute_difference_as_percent_of_the_mean_size": 2.5, "mean_absolute_difference_in_changes_between_members_as_percent_of_their_mean_size": 3.3}, "HSE06 against r²SCAN+rVV10": {"on_each_member's_sign": {"agree": 4, "disagree": 0}, "on_each_pair's_order": {"agree": 6, "disagree": 0}, "mean_difference": 0.208, "mean_absolute_difference_as_percent_of_the_mean_size": 26.2, "mean_absolute_difference_in_changes_between_members_as_percent_of_their_mean_size": 2.0}}}, {"quantity": "the rise of the vacuum level over the slab's inside, in eV", "methods_and_checks": [{"for": ["Ge(100)-(2×1), with one H on each dimer atom, at 6.3 per nm²", "Si(100)-(2×1), with one H on each dimer atom, at 6.8 per nm²", "diamond(100)-(2×1), with one H on each dimer atom, at 15.8 per nm²"], "about": "r²SCAN+rVV10, on the lowest structures that a search on learned potentials and DFT's relaxations found. A mean or a change counts from the starting surface. RPBE, rev-vdW-DF2 and HSE06 are single points on the r²SCAN+rVV10 structures and lattice, and of those only rev-vdW-DF2 has dispersion. The cell keeps the untreated lattice, so a modified layer can be strained. Energies have no zero-point, thermal or spin–orbit terms, and none is a barrier. Against measurements, r²SCAN+rVV10 overbound atoms on metals by a mean 12% of their bonds (28% for halogens), where RPBE erred by 5%, and its shifts of levels were off by 38%. Both missed our marks. No binding energy was checked on a semiconductor."}, {"for": ["Si₀.₅Ge₀.₅(100)-(2×1), with one H on each dimer atom, at 6.5 per nm²"], "about": "r²SCAN+rVV10, on the lowest structures that a search on learned potentials and DFT's relaxations found. A mean or a change counts from the starting surface. RPBE, rev-vdW-DF2 and HSE06 are single points on the r²SCAN+rVV10 structures and lattice, and of those only rev-vdW-DF2 has dispersion. The cell keeps the untreated lattice, so a modified layer can be strained. Energies have no zero-point, thermal or spin–orbit terms, and none is a barrier. Against measurements, r²SCAN+rVV10 overbound atoms on metals by a mean 12% of their bonds (28% for halogens), where RPBE erred by 5%, and its shifts of levels were off by 38%. Both missed our marks. No binding energy was checked on a semiconductor. A rebuilt layer's shift of levels depends on the structure that its search ended in, which all the methods share. In 76 such layers a second search moved it by a mean 22% (0.24 eV) in r²SCAN+rVV10, and by up to 2 eV, with a change of sign. It moved 78 plain overlayers' shifts by a mean 4%, and seven of those by 0.05 to 0.5 eV."}], "members": [{"member": "Ge(100)-(2×1), with one H on each dimer atom, at 6.3 per nm²", "r²SCAN+rVV10": 2.41, "RPBE": 2.25, "rev-vdW-DF2": 2.31, "HSE06": 2.55}, {"member": "Si(100)-(2×1), with one H on each dimer atom, at 6.8 per nm²", "r²SCAN+rVV10": 1.6, "RPBE": 1.51, "rev-vdW-DF2": 1.56, "HSE06": 1.73}, {"member": "Si₀.₅Ge₀.₅(100)-(2×1), with one H on each dimer atom, at 6.5 per nm²", "r²SCAN+rVV10": 1.21, "RPBE": 1.1, "rev-vdW-DF2": 1.14, "HSE06": 1.27}, {"member": "diamond(100)-(2×1), with one H on each dimer atom, at 15.8 per nm²", "r²SCAN+rVV10": 4.16, "RPBE": 3.96, "rev-vdW-DF2": 4.03, "HSE06": 4.4}], "agreement": {"margin": 0.03, "all methods": {"on_each_member's_sign": {"agree": 4, "disagree": 0}, "on_each_pair's_order": {"agree": 6, "disagree": 0}}, "RPBE against r²SCAN+rVV10": {"on_each_member's_sign": {"agree": 4, "disagree": 0}, "on_each_pair's_order": {"agree": 6, "disagree": 0}, "mean_difference": -0.14, "mean_absolute_difference_as_percent_of_the_mean_size": 6.0, "mean_absolute_difference_in_changes_between_members_as_percent_of_their_mean_size": 3.9}, "rev-vdW-DF2 against r²SCAN+rVV10": {"on_each_member's_sign": {"agree": 4, "disagree": 0}, "on_each_pair's_order": {"agree": 6, "disagree": 0}, "mean_difference": -0.085, "mean_absolute_difference_as_percent_of_the_mean_size": 3.6, "mean_absolute_difference_in_changes_between_members_as_percent_of_their_mean_size": 3.1}, "HSE06 against r²SCAN+rVV10": {"on_each_member's_sign": {"agree": 4, "disagree": 0}, "on_each_pair's_order": {"agree": 6, "disagree": 0}, "mean_difference": 0.142, "mean_absolute_difference_as_percent_of_the_mean_size": 6.1, "mean_absolute_difference_in_changes_between_members_as_percent_of_their_mean_size": 5.7}}}]}